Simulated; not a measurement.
{"formula": "La3Rh2Sn7", "space_group": "Cmmm", "property": "orbital make-up of the electronic states", "method": {"name": "r²SCAN, with Löwdin's projections of the states", "program": "our DFT code", "known_error": "In our tests on 61 crystals, our DFT code and VASP agreed within 0.05 eV on a centre and 1 point on a share nine times in ten, but another choice of orbitals often changes a share by 10 to 60% of itself, and typically moves a centre by 0.1 eV, or by 0.3 for an early metal's d and 0.7 for a metal's p."}, "notes": ["Our DFT code projects the states on free atoms' orbitals, made orthogonal by Löwdin's method, and our own script averages over energy, so counts and shares are approximate.", "A shell's centre is the mean energy of the middle 80% of its filled states, over all its element's atoms, and its marks are the means around their 10% and 90% points. Its count includes its share of the bonds, so a formally empty shell has one too.", "Energies are from the Fermi level, and states are counted down to −12 eV, or −17 for La 5d, Sn 5s and Sn 5p. A shell may have gaps between its marks, so its centre is a mean and needn't be a level. Weight in a distant band can pull a mark far out, and the centre too.", "Densities of states are of both spins, and are converged to about 5%, except beside narrow peaks and in dips. Those at the Fermi level are averaged over about 0.1 eV, so beside a steep edge they take in its tail.", "The rest of the states lies in shells that aren't named, such as most elements' outer s, or in no orbital, as between the atoms. Most metals' empty p shells aren't projected on, so their neighbours' counts and shares take in part of that weight.", "The d shell of La is wide enough to take in part of the neighbours' states, so its weight in the filled states and at the Fermi level can be too high.", "The f shell of La is empty in the free atom, so its count is mixed in from other states, and its weight in the filled states and at the Fermi level depends much on the projection.", "These states are calculated without spin–orbit coupling, which would split Sn 5p."], "values": {"filled_shells": {"La 5d": {"electrons_per_atom": 2.2, "centre_eV": -2.3, "lower_mark_eV": -7.2, "upper_mark_eV": -0.3}, "La 4f": {"electrons_per_atom": 0.2, "centre_eV": -1.31, "lower_mark_eV": -4.6, "upper_mark_eV": -0.1}, "Rh 4d": {"electrons_per_atom": 8.5, "centre_eV": -2.6, "lower_mark_eV": -4.2, "upper_mark_eV": -1.0}, "Sn 5s": {"electrons_per_atom": 1.4, "centre_eV": -7.41, "lower_mark_eV": -9.3, "upper_mark_eV": -3.4}, "Sn 5p": {"electrons_per_atom": 2.6, "centre_eV": -2.69, "lower_mark_eV": -6.3, "upper_mark_eV": -0.6}}, "states_at_the_fermi_level_per_eV_per_atom": 0.52, "mean_states_per_eV_per_atom_in_ranges_from_the_fermi_level": {"−1.5 to 0 eV": 0.64, "−0.3 to 0 eV": 0.63, "0 to 0.3 eV": 0.47, "0 to 1.5 eV": 0.46}, "shares_at_the_fermi_level_percent": {"Sn 5p": 38, "La 5d": 29, "Rh 4d": 17, "Sn 5s": 6, "La 4f": 6, "the rest": 4}, "states_at_the_fermi_level_per_eV_per_atom_of_its_element": {"La 5d": 0.6, "La 4f": 0.12, "Rh 4d": 0.53, "Sn 5s": 0.054, "Sn 5p": 0.34}}, "structure": {"cell": {"a": 4.676, "b": 28.278, "c": 4.667}, "sites": [["La", "2a", 0, 0, 0], ["La", "4j", 0, 0.3173, 0.5], ["Rh", "4i", 0, 0.1287, 0], ["Sn", "2c", 0.5, 0, 0.5], ["Sn", "4i", 0, 0.2198, 0], ["Sn", "4i", 0, 0.4125, 0], ["Sn", "4j", 0, 0.0869, 0.5]], "relaxed_in": "r²SCAN", "starting_structure": "a calculated one from the Alexandria database"}, "ground_state": {"method": "r²SCAN", "program": "our DFT code", "energy_above_hull_meV_per_atom": 1, "magnetic_order": "none"}, "notes_on_the_results": {"notes": ["Within 1.5 eV of the Fermi level the density of states, per eV and atom and averaged over about 0.1 eV, is highest (1.09) at the upper end of that range. Within 1.5 eV of the Fermi level it is lowest (0.27) at +0.80 eV."]}, "run_times": {"this_property": ["Our DFT code, r²SCAN single point with density of states (12 atoms, 8×8×8 k-mesh, 14×14×14 k-mesh for the density of states): 99 s on 16 vCPUs (AMD EPYC)."]}}